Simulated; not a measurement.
{"formula": "Pb2SnSe3", "space_group": "Immm", "property": "relaxed structure and formation energy", "method": {"name": "r²SCAN+rVV10", "program": "dft"}, "notes": ["A learned potential took the relaxation's first steps, and DFT finished it. No distortion of lower symmetry was looked for, except any that an order of spins or orbitals brings, so the crystal may be unstable against one.", "The values with spin–orbit coupling rest on a further run, with no atom moved. All the others leave it out. In our tests on four compounds of Pb, formation energies lay 0.12 eV per atom below measured enthalpies on average without the coupling, and 0.03 below with it.", "The hull is built from a list of measured and predicted phases of these elements, in the same method. Most of those were relaxed by a learned potential and then loosely by DFT, which in a few left the potential's cell as it was.", "Without spin–orbit coupling, which lowers free atoms of Tl, Pb, Bi and Po, the cohesive energy is too high.", "A label such as Se1 counts that element's sites, in the structure's order.", "The formation energy is relative to fcc Pb, grey Sn and trigonal Se.", "Our list of phases has no other structure of this formula, so none was compared.", "Its two gaps alone don't show whether spin–orbit coupling has inverted the bands.", "Without spin–orbit coupling, the gap in r²SCAN+rVV10 of a compound of Pb, Bi or Po can be far wider than the real one, as it is in PbTe and Bi₂Te₃."], "caution": "Some of these results are doubtful; see the notes after them.", "values": {"formation_energy_eV_per_atom": -0.587, "energy_above_hull_meV_per_atom": 19, "cohesive_energy_eV_per_atom": 3.55, "band_gap_eV": 0.09, "gap_is_direct": true, "least_direct_gap_eV": 0.09, "density_g_per_cm3": 7.54, "volume_Å3_per_atom": 28.26, "magnetic_order": "none", "formation_energy_with_spin_orbit_eV_per_atom": -0.52, "band_gap_with_spin_orbit_eV": 0.21, "least_direct_gap_with_spin_orbit_eV": 0.21, "dimensions_of_bonding": 3, "is_polar": false, "nearest_neighbours_Å": {"Sn–Se": 3.0, "Pb–Se": 3.05}, "neighbours": {"Pb": "6 Se (2 at 3.05, 2 at 3.06 and 2 at 3.08 Å) [PbSe₆ octahedron]", "Sn": "6 Se (4 at 3.00 and 2 at 3.05 Å) [SnSe₆ octahedron]", "Se1": "2 Sn at 3.05 Å and 4 Pb at 3.06 Å", "Se2": "2 Sn at 3.00 Å and 4 Pb (2 at 3.05 and 2 at 3.08 Å)"}, "lowest_mixture_of_other_formulas": [{"formula": "PbSe", "space_group": "Fm-3m", "share_of_atoms": 0.667, "formation_energy_eV_per_atom": -0.669, "structure_is_from": "the Materials Project"}, {"formula": "SnSe", "space_group": "Pnma", "share_of_atoms": 0.333, "formation_energy_eV_per_atom": -0.478, "structure_is_from": "the Materials Project"}], "energy_above_that_mixture_meV_per_atom": 19}, "measured": ["Measured on SnPb2Se3 (alloy, Fm-3m): band gap 0.1 eV (film, doped, 2 K, infrared Landau-level magneto-spectroscopy)."], "structure": {"cell": {"a": 4.306, "b": 6.093, "c": 12.928}, "sites": [["Pb", "4i", 0, 0, 0.3323], ["Sn", "2a", 0, 0, 0], ["Se", "2d", 0.5, 0, 0.5], ["Se", "4j", 0.5, 0, 0.1617]], "relaxed_in": "r²SCAN+rVV10", "before_relaxation": {"source": "a calculated one from the Alexandria database", "space_group": "Immm", "cell": {"a": 4.351, "b": 6.155, "c": 13.08}, "sites": [["Pb", "4i", 0, 0, 0.3324], ["Sn", "2a", 0, 0, 0], ["Se", "2d", 0.5, 0, 0.5], ["Se", "4j", 0.5, 0, 0.1618]]}}, "notes_on_the_results": {"notes": ["With a gap as narrow as this crystal's, r²SCAN+rVV10 can put the wrong valley lowest, as it does in Ge.", "Through its 6 Se, Pb shares edges with 7 Pb and 5 Sn, and corners with 4 Pb (Pb–Se–Pb 177 to 180°) and 2 Sn. Through its 6 Se, Sn shares edges with 10 Pb and 2 Sn, and corners with 4 Pb and 2 Sn (Sn–Se–Sn 180°).", "The relaxed crystal is itself among the listed phases, one from Alexandria.", "No moments survive from a start with parallel spins.", "The band gap is direct, at the zone-boundary point k = (0.5, 0.5, 0). Here k is in the reciprocal axes of the conventional cell."], "on_the_method": {"known_error": "On compounds with a large volume per atom in our tests, it missed measured formation enthalpies by 0.06 eV per atom and volumes by 1.7% on average. Its competing phases and elements may have used any of our builds. Put on one zero, their energies agreed within 0.13 meV per atom in nine of ten, but about one magnetic run in fifty ended in another state."}}, "run_times": {"relaxation_and_ground_state": ["The learned potential PET-MAD, first guess at the structure, which DFT may not use (6 atoms): 9 s on 4 vCPUs (Intel Xeon).", "r²SCAN+rVV10 single point, 3 runs (6 atoms): from 8 s (240 k-points) to 17 s (64 k-points) on 4 vCPUs, summing to 41 s.", "r²SCAN+rVV10 relaxation (6 atoms, 48 k-points, 5 steps): 18 s on 4 vCPUs (Intel Xeon).", "r²SCAN+rVV10 relaxation (6 atoms, 240 k-points, 4 steps): 11 s on 16 vCPUs (Intel Xeon).", "r²SCAN+rVV10 single point with band energies (6 atoms, 135 k-points, bands at 138 k-points): 5 s on 16 vCPUs (AMD EPYC).", "r²SCAN+rVV10 single point with band energies (6 atoms, 135 k-points, bands at 30 k-points): 10 s on 4 vCPUs (Intel Xeon).", "r²SCAN+rVV10+SOC single point with band energies (6 atoms, 64 k-points, bands at 7 k-points): 21 s on 4 vCPUs (Intel Xeon).", "r²SCAN+rVV10+SOC single point with band energies (6 atoms, 64 k-points, with a search for the band edges over many further k-points): 20 s on 16 vCPUs (Intel Xeon).", "Together these used 16 vCPU-minutes."]}}